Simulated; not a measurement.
{"formula": "YCo2RhB2", "space_group": "Cmmm", "property": "plasma frequency and Fermi velocity", "method": {"name": "r²SCAN", "program": "The DFT code and BoltzTraP2 26.3.1", "known_error": "In our tests on 28 metals, its plasma frequencies missed the measured ones by 13% in the median and were mostly too high, most of all in the magnets Fe and FeSn, at 1.7 and 2.6 times the measured."}, "notes": ["BoltzTraP2 interpolated the bands from 640 irreducible k-points. The sums over the Fermi surface are at 300 K, without spin–orbit coupling. The plasma frequency is Drude's, unscreened. All electrons are taken to have one mean free path λ, which isn't calculated. Correlations that make electrons heavier are left out.", "These are the figures of the magnetic order that is given, and can change much with that order.", "The remaining notes are on the crystal's structure and ground state.", "r²SCAN puts the magnetic metals Cr, Fe and Co too low in energy beside many of their compounds, so one that has been made can seem unstable, most of all where that element is among its competing phases.", "r²SCAN can give a metal moments that are too large, or that the real one lacks, and can choose the wrong order."], "structure": {"cell": {"a": 5.08, "b": 9.074, "c": 3.004}, "sites": [["Y", "2a", 0, 0, 0], ["Co", "4f", 0.25, 0.25, 0.5], ["Rh", "2c", 0.5, 0, 0.5], ["B", "4i", 0, 0.3207, 0]], "relaxed_in": "r²SCAN", "starting_structure": "a calculated one, made by putting other elements into a structure from the Materials Project or the Crystallography Open Database and relaxing it with the learned potential PET-OMat"}, "values": {"plasma_frequency_eV": 3.12, "rms_fermi_velocity_1e5_m_per_s": 4.11, "resistivity_times_mean_free_path_1e-16_ohm_m2": 22.7, "lowest_plasma_frequency_eV": 2.18, "highest_plasma_frequency_eV": 4.34, "resistivity_times_mean_free_path_along_best_axis_1e-16_ohm_m2": 12.5, "resistivity_times_mean_free_path_along_worst_axis_1e-16_ohm_m2": 42.3}, "ground_state": {"method": "r²SCAN", "program": "dft", "energy_above_hull_meV_per_atom": 31, "magnetic_order": "antiferromagnetic"}, "notes_on_the_results": {"notes": ["The plasma frequency is 4.34 eV along c, 2.40 along a and 2.18 along b, with a root mean square of 3.12. On their own k-mesh, these sums have 0.25 states per eV and atom at the Fermi level.", "The resistivity times λ is 12.5 × 10⁻¹⁶ Ω m² along c, 34.5 along a and 42.3 along b, with a harmonic mean of 22.7."]}, "run_times": {"this_property": ["r²SCAN single point with band energies, 6 runs (12 atoms, 616 k-points, spin-polarised): from 23 s (bands at 320 k-points) to 54 s (bands at 255 k-points) on 16 vCPUs, summing to 3.4 min.", "BoltzTraP2, band interpolation and Boltzmann transport, 3 runs (12 atoms, 16 bands): from 4 s (112 irreducible k-points) to 6 s (640 irreducible k-points) on 4 vCPUs (AMD EPYC), summing to 15 s.", "Together these used 56 vCPU-minutes."]}}